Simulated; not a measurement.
{"formula": "La2EuS4", "space_group": "I-42d", "property": "magnetic ground state among collinear orders", "method": {"name": "r²SCAN", "program": "dft", "known_error": "On compounds whose moments are Eu's in our tests, it told rightly whether a magnet has a net moment or is an antiferromagnet in 40 of 65, gave a net moment to 25 of the 51 antiferromagnets, and gave moments to all 6 that have no magnetic order. Its competing phases and elements may have used any of our builds. Put on one zero, their energies agreed within 0.13 meV per atom in nine of ten, but about one magnetic run in fifty ended in another state."}, "notes": ["The moments are spins alone, and a site's is that within a sphere whose radius is about 0.4 of its atom's shortest bond.", "r²SCAN can make the volume of a compound of divalent Eu 5% too small.", "r²SCAN puts europium's filled 4f states too high, so the real gap may be much wider than r²SCAN's."], "caution": "Some of these results are doubtful; see the notes after them.", "structure": {"cell": {"a": 8.772, "c": 8.726}, "sites": [["La", "8d", 0.3705, 0.25, 0.125], ["Eu", "4a", 0, 0, 0], ["S", "16e", 0.0737, 0.1763, 0.304]], "relaxed_in": "r²SCAN", "starting_structure": "a calculated one from the Alexandria database"}, "values": {"magnetic_order": "ferromagnetic", "kind_of_order_is_decided_in_this_method": false, "net_moment_μB_per_formula_unit": 7.0, "magnetisation_T": 0.49, "site_moments_μB": {"Eu": 6.79}, "list_of_orders": [{"order": "parallel spins", "energy_meV_per_magnetic_atom": 0}, {"order": "spins opposed in 1/4 of the Eu–Eu pairs at 4.90 Å", "energy_meV_per_magnetic_atom": 0.5}, {"order": "spins opposed in half of the Eu–Eu pairs at 4.90 Å", "energy_meV_per_magnetic_atom": 1.4}, {"order": "spins opposed in 3/4 of the Eu–Eu pairs at 4.90 Å", "energy_meV_per_magnetic_atom": 1.8}, {"order": "spins opposed in all of the Eu–Eu pairs at 4.90 Å", "energy_meV_per_magnetic_atom": 2.1}]}, "ground_state": {"method": "r²SCAN", "program": "dft", "energy_above_hull_meV_per_atom": 0}, "notes_on_the_results": {"notes": ["By their coarse meshes of k-points, the list's energies can be several meV off.", "Learned potentials relaxed some other structures of this formula and put them higher, and DFT didn't calculate them, so one may still be lower.", "The magnetic order is undecided, since the lowest states are too close to rank with confidence. One of them has opposed spins and no net moment, and the values are for another.", "This is the lowest state found from five collinear starts. The list's distances and energies, per Eu, are from rougher runs with fewer k-points, on the structure relaxed from parallel spins. With the full k-points, and relaxed only where that promised a gain, the best other state lies 0.5 meV per Eu higher. The gap depends on the order: in r²SCAN and on the same k-points, another state, with opposed spins and no net moment, has a gap that is 0.10 eV wider."]}}